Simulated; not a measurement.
{"formula": "RbUOsO6", "space_group": "Imma", "property": "magnetic ground state among collinear orders", "method": {"name": "r²SCAN", "program": "dft", "known_error": "On insulators without a U in our tests, it told rightly whether a magnet has a net moment or is an antiferromagnet in 124 of 135, missed measured ordered moments by 0.4 μB on average, and gave an order to 9 of 22 that really have none. Its competing phases and elements may have used any of our builds. Put on one zero, their energies agreed within 0.13 meV per atom in nine of ten, but about one magnetic run in fifty ended in another state."}, "notes": ["The moments are spins alone, and a site's is that within a sphere whose radius is about 0.4 of its atom's shortest bond. That holds only a third to three quarters of a 4d or 5d ion's spin.", "A label such as O3 counts that element's sites, in the structure's order.", "The values with spin–orbit coupling rest on a further run, with no atom moved and the spins started along c. All the others leave it out.", "The ground state's two gaps alone don't show whether spin–orbit coupling has inverted the bands.", "With spin–orbit coupling a gap in r²SCAN is usually too narrow, unless the bands are inverted, so it needn't be nearer the real one than the gap without.", "The magnetic orders were compared without spin–orbit coupling, which is strong on Os, and can change which is lowest."], "caution": "Some of these results are doubtful; see the notes after them.", "structure": {"cell": {"a": 7.28, "b": 7.826, "c": 10.552}, "sites": [["Rb", "4e", 0, 0.25, 0.595], ["U", "4a", 0, 0, 0], ["Os", "4c", 0.25, 0.25, 0.25], ["O", "4e", 0, 0.25, 0.2934], ["O", "4e", 0, 0.25, 0.9225], ["O", "16j", 0.2063, 0.0736, 0.1229]], "relaxed_in": "r²SCAN", "starting_structure": "a calculated one from the Alexandria database"}, "values": {"magnetic_order": "antiferromagnetic", "kind_of_order_is_decided_in_this_method": true, "net_moment_μB_per_formula_unit": 0.0, "site_moments_μB": {"Os": [0.99, -0.99], "O3": [0.05, -0.05]}, "with_spin_orbit": {"sizes_of_spin_moments_μB": {"Os": 0.94}, "net_spin_moment_μB_per_formula_unit": 0.06}, "without_it_on_the_same_k_points": {"sizes_of_spin_moments_μB": {"Os": 0.99}, "net_spin_moment_μB_per_formula_unit": 0.0}, "list_of_orders": [{"order": "the ground state's order (spins opposed in all of the Os–Os pairs at 3.64 Å and all at 6.57 Å)", "energy_meV_per_magnetic_atom": -195}, {"order": "spins opposed in all of the Os–Os pairs at 3.64 Å and half at 6.57 Å", "energy_meV_per_magnetic_atom": -195}, {"order": "spins opposed in all of the Os–Os pairs at 3.64 Å and none at 6.57 Å", "energy_meV_per_magnetic_atom": -189}, {"order": "spins opposed in half of the Os–Os pairs at 3.64 Å and half at 6.57 Å", "energy_meV_per_magnetic_atom": -65}, {"order": "parallel spins (0.5 μB on Os)", "energy_meV_per_magnetic_atom": 0}]}, "ground_state": {"method": "r²SCAN", "program": "dft", "energy_above_hull_meV_per_atom": 8}, "notes_on_the_results": {"notes": ["By their coarse meshes of k-points, the list's energies can be several meV off.", "Spins are opposed in all of the Os–Os pairs at 3.64 Å. The spins form alternating (101) layers, 3.0 Å apart. The pairs that O bridges at over 140° are Os–O–Os at 3.64 Å (152°), all opposed.", "This is the lowest state found from 17 collinear starts. The list's distances and energies, per Os, are from rougher runs with fewer k-points, on one structure close to the final one. With the two compared states relaxed and with the full k-points, this state lies 178 meV per Os below parallel spins. The list leaves out further states, from −13.0 up. In the list, the state at 0 is a metal.", "Without a U, the gap in r²SCAN of a compound with moments on an open d shell can be several times too narrow."]}}